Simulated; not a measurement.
{"material": "ZrO2 with Sn on 25% of the cation sites, stress-free", "wanted": "its permittivity, stiffness and piezoelectric constants", "series": ["Fluorite oxides with 8 Sn on cation sites, in a cell of 32 formula units, stress-free: the host changes", "ZrO2 with 8 X on cation sites, in a cell of 32 formula units, stress-free: the element X changes", "ZrO2 with n Sn on cation sites, in a cell of 32 formula units, stress-free: the number n changes"], "method": "Plane-wave PAW DFT in our DFT code, at 0 K, in a neutral periodic cell of 32 formula units, Zr24Sn8O64, with a smooth cutoff centred at 570 eV (510 in HSE06). Structures were searched with the learned potential PET-MAD, and relaxed on the forces of r²SCAN+rVV10. The cations are in one fixed quasi-random arrangement. The search for the tetragonal phase leans against forms in which Hf and Zr lose their eighth bond, so such a form can lie lower. The cell's edges are relaxed and its angles held, but for the monoclinic one. Values in r²SCAN, PBEsol, LDA and HSE06 are each relaxed again in that functional, on its own lattice. Gaps are between the last filled and the first empty level on four k-points that include Γ, after a search for lower electronic states. Optical permittivities and Born charges are by perturbation theory, on k-points that our DFT code refines. The ions' harmonic response, the stiffness and the Berry phases are by finite differences on the k-point (¼, ¼, ¼), and in HSE06 on those four points.", "definitions": "Permittivities are relative and at fixed strain, stiffnesses are at fixed field, and piezoelectric constants are the proper ones. All are those of one domain, with no part from moving walls, hopping defects or a change of phase. Axes 1, 2 and 3 are x, y and z, which lie along or near each cell's a, b and c. In the polar phase a is the long axis, and c points along the polarisation as counted from the fluorite structure. The tetragonal phase has a cell like the fluorite's, and its fourfold axis is that of its largest shift, which is usually a. d33f is along c, with the plane across it clamped. A mean is a third of the trace. The effective polar frequency is that at which one vibration with all the Born charges' strength would give the ions' part of the permittivity. The shifts are means along axis 3, for a field or a strain along it, and linearity is tested only there. Coordinations are Hoppe's effective ones.", "known_errors": ["Mean errors of r²SCAN+rVV10 against measurements at room temperature, with marks that were set beforehand: monoclinic and polar fluorites' static permittivity, 17% on 4 values (mark 25%); bulk yttria-stabilised zirconia's static permittivity, 21% on 4 values (mark 20%) and 44% on 1 change with doping, which misses; doped tetragonal and cubic films' static permittivity, 41% on 6 values (mark 25%), which misses; yttria-stabilised zirconia's optical permittivity, 9% on 1 value (mark 10%).", "For HfO2 and its alloys alone, the sizes were off by these amounts: static permittivity −31 to +145% (8 values).", "For ZrO2 and its alloys alone, the sizes were off by these amounts: static permittivity −11 to +27% (6 values); optical permittivity +9% (1 value).", "Laboratories differ by up to about half on these permittivities. Stiffnesses, piezoelectric constants, strained films and uncompensated vacancies weren't checked against measurements.", "Against denser k-meshes, in one or two doped cells, the semilocal permittivities, stiffnesses and e33 moved by 0.2% at most, and the shears' e by under 2%, but the one k-point splits tetragonal HfO2's two equal principal values by up to 6%.", "In 16 polar cells VASP, along our DFT code's patterns of shifts, differed on average by 2.9% in the ions' part of ε33, 3.7% in e33 and 0.6% in C33.", "In 3 doped hafnias, the standard deviation between two or three quasi-random arrangements was 0 to 2% in the monoclinic phase's mean static permittivity, 1 to 5% in the polar one's, 18 to 39% in the tetragonal one's and 7 to 43% in e33.", "In 5 doped zirconias, the standard deviation between two or three quasi-random arrangements was 0 to 1% in the monoclinic phase's mean static permittivity, 1 to 10% in the polar one's, 2 to 7% in the tetragonal one's and 3 to 32% in e33."], "doubts": ["Some of these results are doubtful; see the notes after them."], "phases": {"polar orthorhombic (Pca2₁)": {"mean_static_permittivity": {"r²SCAN+rVV10": 25.1, "r²SCAN": 26.3, "PBEsol": 26.6, "LDA": 24.4}, "static_permittivity_11_22_33": {"r²SCAN+rVV10": [18.7, 25.8, 30.8], "r²SCAN": [18.0, 27.0, 33.8], "PBEsol": [20.4, 27.9, 31.7], "LDA": [19.8, 25.4, 28.1]}, "mean_optical_permittivity": {"r²SCAN+rVV10": 4.88, "r²SCAN": 4.8, "PBEsol": 5.39, "LDA": 5.39}, "e33_C_per_m2": {"r²SCAN+rVV10": -3.11, "r²SCAN": -2.96, "PBEsol": -2.96, "LDA": -2.76}, "e31_C_per_m2": {"r²SCAN+rVV10": -4.7, "r²SCAN": -4.93, "PBEsol": -4.52, "LDA": -3.35}, "e32_C_per_m2": {"r²SCAN+rVV10": -2.86, "r²SCAN": -2.69, "PBEsol": -2.74, "LDA": -2.33}, "e15_C_per_m2": {"r²SCAN+rVV10": -0.68, "r²SCAN": -0.69, "PBEsol": -0.68, "LDA": -0.46}, "e24_C_per_m2": {"r²SCAN+rVV10": 0.31, "r²SCAN": 0.31, "PBEsol": 0.32, "LDA": 0.39}, "d33_pm_per_V": {"r²SCAN+rVV10": -9.5, "r²SCAN": -12.6, "PBEsol": -8.2, "LDA": -5.8}, "d31_pm_per_V": {"r²SCAN+rVV10": -32.2, "r²SCAN": -50.9, "PBEsol": -28.2, "LDA": -11.2}, "d32_pm_per_V": {"r²SCAN+rVV10": -0.7, "r²SCAN": 3.7, "PBEsol": -0.9, "LDA": -1.4}, "d15_pm_per_V": {"r²SCAN+rVV10": -14.5, "r²SCAN": -25.0, "PBEsol": -15.0, "LDA": -7.2}, "d24_pm_per_V": {"r²SCAN+rVV10": 3.5, "r²SCAN": 3.8, "PBEsol": 3.8, "LDA": 4.5}, "d33f_pm_per_V": {"r²SCAN+rVV10": -9.59, "r²SCAN": -9.53, "PBEsol": -9.45, "LDA": -8.07}, "C11_C22_C33_GPa": {"r²SCAN+rVV10": [147, 343, 325], "r²SCAN": [107, 340, 317], "PBEsol": [160, 333, 317], "LDA": [265, 366, 346]}, "C23_C13_C12_GPa": {"r²SCAN+rVV10": [95, -1, 54], "r²SCAN": [105, -10, 53], "PBEsol": [95, 12, 61], "LDA": [112, 57, 108]}, "C44_C55_C66_GPa": {"r²SCAN+rVV10": [82, 48, 104], "r²SCAN": [82, 28, 91], "PBEsol": [76, 49, 100], "LDA": [83, 69, 117]}, "Hill_bulk_and_shear_moduli_GPa": {"r²SCAN+rVV10": [110, 85], "r²SCAN": [96, 70], "PBEsol": [116, 82], "LDA": [166, 97]}, "gap_eV": {"r²SCAN+rVV10": 3.95, "r²SCAN": 4.06, "PBEsol": 3.2, "LDA": 3.28}, "lattice_constants_A": {"r²SCAN+rVV10": [5.336, 5.039, 5.098], "r²SCAN": [5.408, 5.044, 5.123], "PBEsol": [5.31, 5.038, 5.089], "LDA": [5.233, 5.005, 5.041]}, "no_value": {"HSE06": "It relaxed to a structure nearer to the Pbcn phase. It ended 0.04 Å rms from the pure Pbcn phase, with 0 atoms over 0.7 Å from its sites, and 0% of the way to the monoclinic phase."}, "what_explains_them_in_r²SCAN+rVV10": {"volume_per_cation_site_A3": 34.26, "density_g_per_cm3": 6.305, "by_element": {"Sn": {"coordination": 6.0, "bond_A": 2.088, "bader_charge_e": 2.59, "mean_born_charge_e": 4.52, "shift_against_O_pm_per_MV_per_cm": 0.99, "shift_against_O_pm_per_percent_of_strain": -2.14}, "Zr": {"coordination": 6.4, "bond_A": 2.136, "bader_charge_e": 2.69, "mean_born_charge_e": 5.32, "shift_against_O_pm_per_MV_per_cm": 1.21, "shift_against_O_pm_per_percent_of_strain": -1.9}, "O": {"coordination": 3.2, "bond_A": 2.124, "bader_charge_e": -1.33, "mean_born_charge_e": -2.56}}, "largest_shear_stress_that_the_held_shape_leaves_GPa": 0.8, "anions'_mean_polar_shift_A": 0.217, "effective_polar_frequency_per_cm": 288, "ions'_part_of_the_permittivity_33": {"linear": 25.9, "between fields of ±1 MV/cm": 26.0}, "with_the_ions_clamped": {"e33_C_per_m2": 0.51, "C33_GPa": 422}, "ions'_part_of_e33_C_per_m2": {"linear": -3.62, "between strains of ±0.5%": -3.62}}}, "tetragonal (P4₂/nmc)": {"mean_static_permittivity": {"r²SCAN+rVV10": 43.8, "r²SCAN": 48.5, "PBEsol": 50.9, "LDA": 57.2}, "static_permittivity's_principal_values": {"r²SCAN+rVV10": [17.8, 47.4, 66.2], "r²SCAN": [17.8, 49.8, 77.8], "PBEsol": [19.0, 54.4, 79.2], "LDA": [20.2, 71.3, 80.2]}, "mean_optical_permittivity": {"r²SCAN+rVV10": 4.88, "r²SCAN": 4.85, "PBEsol": 5.38, "LDA": 5.38}, "Hill_bulk_and_shear_moduli_GPa": {"r²SCAN+rVV10": [172, 67]}, "gap_eV": {"r²SCAN+rVV10": 4.03, "r²SCAN": 4.03, "PBEsol": 3.34, "LDA": 3.42}, "lattice_constants_A": {"r²SCAN+rVV10": [5.289, 5.074, 5.097], "r²SCAN": [5.327, 5.081, 5.111], "PBEsol": [5.273, 5.072, 5.091], "LDA": [5.194, 5.038, 5.046]}, "share_of_Hf_and_Zr_with_eight_bonds_of_those_that_vacancies_allow": {"r²SCAN+rVV10": 0.62, "r²SCAN": 0.58, "PBEsol": 0.62, "LDA": 0.96}, "no_value": {"HSE06": "It relaxed to a structure nearer to the Pbcn phase. It ended 0.05 Å rms from the pure Pbcn phase, with 0 atoms over 0.7 Å from its sites, and 0% of the way to the monoclinic phase."}, "what_explains_them_in_r²SCAN+rVV10": {"volume_per_cation_site_A3": 34.2, "density_g_per_cm3": 6.317, "by_element": {"Sn": {"coordination": 5.7, "bond_A": 2.059, "bader_charge_e": 2.59, "mean_born_charge_e": 4.43, "shift_against_O_pm_per_MV_per_cm": 9.21}, "Zr": {"coordination": 6.3, "bond_A": 2.14, "bader_charge_e": 2.7, "mean_born_charge_e": 5.35, "shift_against_O_pm_per_MV_per_cm": 14.79}, "O": {"coordination": 3.1, "bond_A": 2.119, "bader_charge_e": -1.34, "mean_born_charge_e": -2.56}}, "largest_shear_stress_that_the_held_shape_leaves_GPa": 0.4, "anions'_mean_tetragonal_shift_along_a_b_c_A": [0.34, 0.02, 0.01], "effective_polar_frequency_per_cm": 207, "ions'_part_of_the_permittivity_33": {"linear": 60.8, "between fields of ±1 MV/cm": 288.7}}}, "monoclinic (P2₁/c)": {"mean_static_permittivity": {"r²SCAN+rVV10": 19.9, "r²SCAN": 20.2, "PBEsol": 21.0, "LDA": 19.9, "HSE06": 19.7}, "static_permittivity's_principal_values": {"r²SCAN+rVV10": [15.4, 19.9, 24.4], "r²SCAN": [15.7, 20.3, 24.5], "PBEsol": [16.5, 20.9, 25.6], "LDA": [15.8, 19.6, 24.2], "HSE06": [15.4, 19.8, 23.7]}, "mean_optical_permittivity": {"r²SCAN+rVV10": 4.72, "r²SCAN": 4.71, "PBEsol": 5.19, "LDA": 5.17, "HSE06": 4.4}, "Hill_bulk_and_shear_moduli_GPa": {"r²SCAN+rVV10": [199, 80]}, "gap_eV": {"r²SCAN+rVV10": 3.95, "r²SCAN": 3.95, "PBEsol": 3.16, "LDA": 3.21, "HSE06": 5.09}, "lattice_constants_A": {"r²SCAN+rVV10": [5.402, 5.147, 5.117], "r²SCAN": [5.424, 5.161, 5.123], "PBEsol": [5.373, 5.142, 5.141], "LDA": [5.3, 5.096, 5.127], "HSE06": [5.412, 5.149, 5.103]}, "what_explains_them_in_r²SCAN+rVV10": {"angles_deg": [90.0, 90.0, 97.5], "volume_per_cation_site_A3": 35.27, "density_g_per_cm3": 6.125, "by_element": {"Sn": {"coordination": 6.0, "bond_A": 2.08, "bader_charge_e": 2.6, "mean_born_charge_e": 4.5, "shift_against_O_pm_per_MV_per_cm": 0.6}, "Zr": {"coordination": 6.4, "bond_A": 2.13, "bader_charge_e": 2.69, "mean_born_charge_e": 5.27, "shift_against_O_pm_per_MV_per_cm": 0.64}, "O": {"coordination": 3.2, "bond_A": 2.121, "bader_charge_e": -1.33, "mean_born_charge_e": -2.54}}, "largest_shear_stress_that_the_held_shape_leaves_GPa": 1.0, "effective_polar_frequency_per_cm": 328, "ions'_part_of_the_permittivity_33": {"linear": 15.1, "between fields of ±1 MV/cm": 15.2}}}}, "changes": {"from": "ZrO2, stress-free", "the polar phase's mean static permittivity": {"r²SCAN+rVV10": 0.1, "r²SCAN": 0.5, "PBEsol": 0.2, "LDA": -0.1, "methods_agree_on_the_sign": "too close to tell"}, "the polar phase's e33, in C/m²": {"r²SCAN+rVV10": -1.45, "r²SCAN": -1.48, "PBEsol": -1.4, "LDA": -0.98, "methods_agree_on_the_sign": "yes"}, "the polar phase's d33 with its plane clamped, in pm/V": {"r²SCAN+rVV10": -5.16, "r²SCAN": -5.63, "PBEsol": -5.16, "LDA": -3.31, "methods_agree_on_the_sign": "yes"}, "the tetragonal phase's mean static permittivity": {"r²SCAN+rVV10": -4.9, "r²SCAN": -8.3, "PBEsol": -0.6, "LDA": 17.0, "methods_agree_on_the_sign": "no"}, "the monoclinic phase's mean static permittivity": {"r²SCAN+rVV10": 0.1, "r²SCAN": 0.1, "PBEsol": 0.4, "LDA": 0.4, "HSE06": 0.5, "methods_agree_on_the_sign": "too close to tell"}}, "r²SCAN+rVV10_structure_of_the_polar_phase": {"cell_A": [[10.671, 0.0, 0.0], [0.0, 10.077, 0.0], [0.0, 0.0, 10.195]], "fractional_positions": {"Sn": "0.9775 0.9939 0.9962; 0.7739 0.4954 0.7423; 0.5202 0.7465 0.7399; 0.4708 0.4950 0.4925; 0.5243 0.2538 0.2485; 0.2727 0.4966 0.7485; 0.2718 0.4942 0.2447; 0.2244 0.2534 0.9971", "Zr": "0.9855 0.9904 0.5033; 0.0150 0.7570 0.7510; 0.0180 0.7579 0.2503; 0.9823 0.4936 0.0029; 0.9889 0.4951 0.4988; 0.0116 0.2577 0.7526; 0.0119 0.2547 0.2549; 0.7608 0.9893 0.7492; 0.7661 0.9922 0.2509; 0.7325 0.7548 0.9994; 0.7361 0.7567 0.4960; 0.7660 0.4943 0.2531; 0.7346 0.2583 0.0018; 0.7360 0.2583 0.5057; 0.4847 0.9921 0.9968; 0.4844 0.9943 0.5030; 0.5160 0.7635 0.2497; 0.4867 0.4918 0.0058; 0.5161 0.2566 0.7545; 0.2643 0.9914 0.7542; 0.2652 0.9979 0.2487; 0.2351 0.7574 0.0022; 0.2350 0.7602 0.5001; 0.2313 0.2554 0.5054", "O": "0.8572 0.8585 0.8751; 0.8873 0.8560 0.6254; 0.8632 0.8563 0.3741; 0.8923 0.8599 0.1241; 0.9295 0.5929 0.8246; 0.8192 0.5936 0.5708; 0.9315 0.5930 0.3242; 0.8160 0.5930 0.0763; 0.8521 0.3611 0.8729; 0.8939 0.3600 0.6235; 0.8553 0.3587 0.3758; 0.8906 0.3579 0.1255; 0.9275 0.0939 0.8268; 0.8185 0.0920 0.5786; 0.9294 0.0918 0.3308; 0.8215 0.0948 0.0783; 0.6040 0.8792 0.8714; 0.6365 0.8847 0.6235; 0.6133 0.8962 0.3743; 0.6416 0.8917 0.1227; 0.6788 0.6471 0.8235; 0.5691 0.6482 0.5684; 0.6811 0.6587 0.3229; 0.5682 0.6573 0.0765; 0.5998 0.3787 0.8895; 0.6500 0.3832 0.6430; 0.6005 0.3886 0.3879; 0.6418 0.3897 0.1338; 0.6779 0.1462 0.8341; 0.5716 0.1544 0.5803; 0.6833 0.1586 0.3264; 0.5712 0.1524 0.0794; 0.3525 0.8636 0.8817; 0.3905 0.8542 0.6314; 0.3622 0.8646 0.3774; 0.3918 0.8631 0.1268; 0.4293 0.5952 0.8272; 0.3184 0.5968 0.5765; 0.4299 0.6003 0.3226; 0.3183 0.5932 0.0753; 0.3496 0.3631 0.8860; 0.3938 0.3624 0.6316; 0.3432 0.3741 0.3883; 0.3989 0.3633 0.1423; 0.4298 0.0935 0.8258; 0.3197 0.0909 0.5780; 0.4298 0.1034 0.3311; 0.3203 0.0993 0.0748; 0.1050 0.8906 0.8827; 0.1381 0.8918 0.6292; 0.1122 0.8888 0.3792; 0.1455 0.8844 0.1327; 0.1776 0.6522 0.8257; 0.0691 0.6597 0.5755; 0.1793 0.6482 0.3286; 0.0676 0.6542 0.0766; 0.0991 0.3798 0.8892; 0.1431 0.3942 0.6380; 0.0989 0.3784 0.3871; 0.1450 0.3856 0.1362; 0.1791 0.1548 0.8245; 0.0673 0.1558 0.5796; 0.1783 0.1532 0.3318; 0.0705 0.1479 0.0796"}}, "notes_on_the_results": {"doubts": ["The polar phase's softest strain has a modulus of 48 GPa in r²SCAN+rVV10, 27 GPa in r²SCAN, 47 GPa in PBEsol and 68 GPa in LDA, so the constants d that involve it are uncertain.", "In r²SCAN+rVV10, r²SCAN and PBEsol the tetragonal cell has distorted with the cell's own period, and only 58 to 62% of the Hf and Zr that could have eight bonds keep them. That can halve its permittivity. The other methods are in a less distorted form.", "The tetragonal phase's ions don't respond linearly to fields of ±1 MV/cm in r²SCAN+rVV10, so its linear values may hold only for much smaller ones."]}, "run_times": ["one phase's search with PET-MAD, and its r²SCAN+rVV10 relaxations in our DFT code, 6 runs (96 atoms): 174 to 396 s each on 8 vCPUs (AMD EPYC).", "r²SCAN+rVV10 relaxations and responses to fields and strains, for 3 phases, in our DFT code (96 atoms): 3,642 s on 16 vCPUs (AMD EPYC).", "the phases relaxed again in r²SCAN, in our DFT code, with steps from PET-MAD (96 atoms): 231 s on 8 vCPUs (AMD EPYC).", "r²SCAN relaxations and responses to fields and strains, for 3 phases, in our DFT code (96 atoms): 1,851 s on 16 vCPUs (AMD EPYC).", "the phases relaxed again in PBEsol, in our DFT code, with steps from PET-MAD (96 atoms): 148 s on 8 vCPUs (AMD EPYC).", "PBEsol relaxations and responses to fields and strains, for 3 phases, in our DFT code (96 atoms): 1,859 s on 16 vCPUs (AMD EPYC).", "the phases relaxed again in LDA, in our DFT code, with steps from PET-MAD (96 atoms): 193 s on 8 vCPUs (AMD EPYC).", "LDA relaxations and responses to fields and strains, for 3 phases, in our DFT code (96 atoms): 1,566 s on 16 vCPUs (AMD EPYC).", "HSE06 relaxations and responses to fields and strains, for 3 phases, in our DFT code (96 atoms): 392 s on one H200."]}